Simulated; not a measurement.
{"formula": "Sr2RhNbO6", "space_group": "R-3", "property": "orbital make-up of the electronic states", "method": {"name": "r²SCAN, with Löwdin's projections of the states", "program": "our DFT code", "known_error": "In our tests on 61 crystals, our DFT code and VASP agreed within 0.05 eV on a centre and 1 point on a share nine times in ten, but another choice of orbitals often changes a share by 10 to 60% of itself, and typically moves a centre by 0.1 eV, or by 0.3 for an early metal's d and 0.7 for a metal's p."}, "notes": ["Our DFT code projects the states on free atoms' orbitals, made orthogonal by Löwdin's method, and our own script averages over energy, so counts and shares are approximate.", "A shell's centre is the mean energy of the middle 80% of its filled states, over all its element's atoms, and its marks are the means around their 10% and 90% points. Its count includes its share of the bonds, so a formally empty shell has one too.", "What a shell has below the lowest energy that is counted, as in the 2s bands of N, O and F, is left out, so its count can be short.", "Energies are from the valence-band top, and states are counted down to −12 eV. A shell may have gaps between its marks, so its centre is a mean and needn't be a level. Weight in a distant band can pull a mark far out, and the centre too.", "The shares of the highest filled and the lowest empty state are means over any states that are degenerate with them. Those within 0.3 eV can differ, since a flatter band nearby can outweigh that state.", "The rest of the states lies in shells that aren't named, such as most elements' outer s, or in no orbital, as between the atoms. Most metals' empty p shells aren't projected on, so their neighbours' counts and shares take in part of that weight.", "The empty d shell of Sr is projected on for the shares, and not for the counts.", "The d shell of Sr is wide enough to take in part of the neighbours' states, so its weight in the filled states can be too high.", "The remaining notes are on the crystal's structure and ground state.", "In our tests on compounds of Rh, Ir, Pd, Pt or Au with oxygen or a halogen, the gap in r²SCAN was typically 30 to 50% narrower than HSE06's, which may itself be too wide."], "values": {"filled_shells": {"Rh 4d": {"electrons_per_atom": 7.2, "centre_eV": -2.68, "lower_mark_eV": -6.1, "upper_mark_eV": -0.2}, "Nb 4d": {"electrons_per_atom": 2.7, "centre_eV": -5.12, "lower_mark_eV": -6.6, "upper_mark_eV": -2.4}, "O 2p": {"electrons_per_atom": 5.0, "centre_eV": -3.78, "lower_mark_eV": -6.1, "upper_mark_eV": -1.6}}, "shares_within_0.3_eV_of_the_valence_band_top_percent": {"Rh 4d": 58, "O 2p": 39, "Sr 4d": 2, "Nb 4d": 1, "the rest": 1}, "shares_within_0.3_eV_of_the_conduction_band_bottom_percent": {"Rh 4d": 54, "Nb 4d": 20, "O 2p": 13, "Sr 4d": 1, "the rest": 12}, "shares_of_the_highest_filled_state_percent": {"Rh 4d": 57, "O 2p": 40, "Sr 4d": 1, "Nb 4d": 1, "the rest": 1}, "shares_of_the_lowest_empty_state_percent": {"Rh 4d": 55, "Nb 4d": 21, "O 2p": 9, "Sr 4d": 1, "the rest": 13}}, "structure": {"cell": {"a": 5.635, "c": 13.639}, "sites": [["Sr", "6c", 0, 0, 0.2492], ["Rh", "3a", 0, 0, 0], ["Nb", "3b", 0, 0, 0.5], ["O", "18f", 0.0047, 0.4592, 0.2493]], "relaxed_in": "r²SCAN", "starting_structure": "a calculated one, made by putting other elements into a structure from the Materials Project or the Crystallography Open Database and relaxing it with the learned potential PET-OMat"}, "ground_state": {"method": "r²SCAN", "program": "our DFT code", "energy_above_hull_meV_per_atom": 0, "magnetic_order": "none"}, "run_times": {"this_property": ["Our DFT code, r²SCAN single point with density of states, 2 runs (10 atoms, 6×6×6 k-mesh, 12×12×12 k-mesh for the density of states): 13 to 14 s each on 16 vCPUs (AMD EPYC).", "Of these, the runs added for the analysis of the shells (methods run: r²SCAN) used 3.7 vCPU-minutes.", "Of these, the runs added for the analysis of the band edges (methods run: r²SCAN) used 3.5 vCPU-minutes.", "A calculation may also rest on runs that weren't added for it."]}}